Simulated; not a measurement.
{"fragment": "CCHC", "formula": "C3H", "covered_by": "N*, 6 in the cell, or 6.0 a nm²", "face": "Rh(111)", "about": "Part of a network of reactions for the thermal atomic layer deposition of Rh on itself. The slab was cut from the crystal at rev-vdW-DF2's lattice (a = 3.811 Å), and is 6.6 Å thick, with its lowest 50% of atoms held. In rev-vdW-DF2's tests of this slab with Cl, CO and an adatom, a finer k-mesh than the energies' moved an energy of adsorption by up to 0.01 eV (0.6%), a wider cell (where the site was the same) by 0.04 eV (2.1%), and more held layers by 0.06 eV (3.0%), where the percentages are of those energies' mean size. The clean slab has no moment in rev-vdW-DF2, but r²SCAN+rVV10 has a magnetic state that is 3 meV an atom lower, which isn't used.", "method": "Plane-wave PAW DFT in our DFT code. rev-vdW-DF2 made the structures and vibrations, from starts that learned potentials proposed, and r²SCAN+rVV10, optB88-vdW and RPBE are single points on those structures. optB88-vdW is close kin to rev-vdW-DF2, so their agreement shows little. RPBE has no dispersion, so it binds large fragments too weakly, to the slab and to each other. A star marks what is adsorbed. Energies are electronic, with no zero-point energy unless they say so. PET-MAD ran with D3 dispersion. The slab is Rh64, with its lowest 32 atoms held, in a cell of 1.01 nm² by 22.5 Å, with a dipole correction. Its k-mesh is 2×2 shifted for structures and 3×3 shifted for energies, which are extrapolated from a Gaussian smearing of 0.2 eV. Each energy had a search for lower electronic states. rev-vdW-DF2's also tested for a magnet, and the other methods have spin only where it found one. In a bond or a structure the slab's atoms are marked (s) and the layer's (l), and z is from the slab's highest atom under the layer alone. Atoms count as bonded within 1.22 times the sum of their covalent radii plus 0.1 Å, and hollows of different stacking aren't told apart. Wavenumbers are with the slab held still, so by the reduced mass the stretch of a bond to one of its atoms is too low, by up to about half where that atom is much the lighter. The layer is held still too, so the stretch of a heavy atom's bond to one of its light atoms can be several times too low. The layer's copies are spectators, and whatever the equation names is added to them. Every structure has that same count, which stay whole on the slab but are arranged anew, and its energy is taken against the layer alone, as its own search arranged it, which needn't be the lowest way. What is added can squeeze the spectators into the rest of a small cell, which can cost more than on a wide face at this coverage. Only a metal atom that is added, bare or in a complex, may bond to spectators, and not if one of its ligands is their like. Any other bond to one counts as another species, and so as another step. Whether such a layer would form, or last at a process's temperature, isn't tested here.", "the_layer_alone_in_rev-vdW-DF2": {"copies_by_their_bonds": {"N to 3 Rh": 6}}, "known_errors": ["Against 9 binding energies of H, O and small molecules on Ru, Rh and Ir, derived from measurements, the mean absolute error was 0.33 eV (29% of the mean size) in rev-vdW-DF2, 0.49 (43%) in r²SCAN+rVV10, 0.33 (29%) in optB88-vdW and 0.29 (25%) in RPBE. In rev-vdW-DF2, all of them were too strong. RPBE's error is mostly that of NH₃ and two alkanes, which it binds too weakly or not at all. In rev-vdW-DF2, 7 differences between them of over 0.2 eV (0.61 on average) were 25% off, and 100% had the right sign. So rev-vdW-DF2 missed our pass mark (0.2 eV and 25%, with differences under 50% off and 85% right in sign). Trends between faces are barely tested. No measured case had a halogen, a precursor or a large ligand, or was on Mo or a compound.", "That check is of clean faces. Among spectators only two values were checked, water's binding among O on Ru and CO's barrier to burning among O on Rh (with 0.44 of a layer, against the measured 0.5), and the mean absolute error was 0.18 eV (20% of the mean size) in rev-vdW-DF2, 0.33 (37%) in r²SCAN+rVV10, 0.18 (21%) in optB88-vdW and 0.27 (30%) in RPBE. These are too few for a pass.", "A lower arrangement may exist. A fragment that is no step's reactant has seldom had such a start.", "Of 161 random states and tops on covered faces, a search twice as long from another seed found one lower by over 0.1 eV for 29 (18%), by 1.12 eV at most, and only a higher one for 25. It found one for 1 of the 2 that had none.", "In 14 random cases with no spin in the narrower cells, VASP's r²SCAN+rVV10 gave the saddles' heights over their two ends within 0.008 eV of this program's on average (1.0% of their mean size), and 0.04 eV at worst."], "search": "The learned potential PET-MAD relaxed 72 starts, and then 32 changes to the lowest. Some were set aside, as it bonded to a spectator (16 starts); it broke up (5 starts); a spectator rose out of contact with the slab (1 start). Another learned potential relaxed the lowest again. DFT relaxed 4 of the proposed structures.", "reaction": "3 CH4(g) → CCHC* + 5.5 H2(g)", "its_energy_eV": {"covered": {"rev-vdW-DF2": 4.75, "r²SCAN+rVV10": 5.08, "optB88-vdW": 4.89, "RPBE": 5.86, "range": "1.11 eV, 22% of their mean size (0.33 eV without RPBE)", "signs": "agree"}, "clean": {"rev-vdW-DF2": 3.86, "r²SCAN+rVV10": 4.15, "optB88-vdW": 4.0, "RPBE": 4.9}}, "rise_from_the_clean_face_eV": {"rev-vdW-DF2": 0.89, "r²SCAN+rVV10": 0.93, "optB88-vdW": 0.89, "RPBE": 0.97, "range": "0.08 eV, 9% of their mean size (0.04 eV without RPBE)", "signs": "agree"}, "in_rev-vdW-DF2": {"bonded": "C to 3 Rh (×2); C to 1 Rh", "bonded_on_the_clean_face": "C to 3 Rh (×2); C to 1 Rh", "bonds_to_the_slab_Å": {"C1–Rh(s)": [1.96, 2.0, 2.05], "C2–Rh(s)": [2.17], "C4–Rh(s)": [1.94, 2.03, 2.05]}, "own_bonds_Å": {"C1–C2": 1.44, "C2–H3": 1.09, "C2–C4": 1.44}, "bader_charge_e": -0.49, "bader_charges_e": {"C1": -0.29, "C2": -0.02, "H3": 0.11, "C4": -0.28}, "work_function_eV": {"the_layer_alone": 6.04, "with_it": 5.65}, "wavenumbers_cm-1": "303 326 456 480 515 526 635 818 1063 1159 1186 3055", "to_the_nearest_spectators_Å": ["C4–N(l) 2.97", "C4–N(l) 3.16", "C1–N(l) 3.19"], "structure_Å": "C1 0.00 0.00 1.13; C2 -1.20 0.43 1.82; H3 -1.21 1.19 2.60; C4 -2.36 -0.03 1.11; Rh(s) 0.20 -1.53 -0.08; Rh(s) -1.18 0.86 -0.31; Rh(s) 1.46 0.83 0.04; Rh(s) -2.56 -1.55 -0.09; Rh(s) -3.86 0.80 0.03; N(l) -3.98 2.47 1.07; N(l) -2.66 -3.18 0.93; N(l) 0.31 -3.17 0.94"}, "run_times": ["a search for a fragment's layers with the learned potential PET-MAD (84 atoms): 974 s on 16 vCPUs (AMD EPYC).", "anneals by molecular dynamics, and relaxations with a learned potential, and not DFT (70 atoms): 98 s on one shared H100.", "relaxations with a learned potential, and not DFT, 2 runs (70 to 74 atoms): 1 s each on one shared H100.", "rev-vdW-DF2 relaxation of a slab in our DFT code, 9 runs (70 to 74 atoms): 37 to 113 s each on 16 vCPUs (AMD EPYC, Intel Xeon).", "rev-vdW-DF2 single point on a slab in our DFT code, with a search for lower electronic states, 3 runs (70 to 74 atoms): 51 to 1,095 s each on 16 vCPUs (AMD EPYC, Intel Xeon).", "a search for a fragment's poses with the learned potential PET-MAD (68 atoms): 337 s on 16 vCPUs (AMD EPYC).", "a search for a fragment's poses among spectators with the learned potential PET-MAD (74 atoms): 255 s on 16 vCPUs (AMD EPYC).", "r²SCAN+rVV10 single point on a slab in our DFT code, with a search for lower electronic states, 2 runs (70 to 74 atoms): 166 to 325 s each on 16 vCPUs (AMD EPYC, Intel Xeon).", "optB88-vdW single point on a slab in our DFT code, with a search for lower electronic states, 2 runs (70 to 74 atoms): 51 to 148 s each on 16 vCPUs (AMD EPYC, Intel Xeon).", "RPBE single point on a slab in our DFT code, with a search for lower electronic states, 2 runs (70 to 74 atoms): 36 to 75 s each on 16 vCPUs (AMD EPYC, Intel Xeon).", "rev-vdW-DF2 force constants of an adsorbate by finite differences in our DFT code (74 atoms): 526 s on 16 vCPUs (Intel Xeon)."]}